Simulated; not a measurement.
{"formula": "CeVOSe2", "space_group": "C2/m", "property": "electric field gradients and quadrupole couplings", "method": {"name": "r²SCAN", "program": "dft", "known_error": "In our tests on 74 crystals, none a known magnet or with a U, 83 quadrupole couplings lay typically 10% from the measured ones, but small ones can be far off, and in four salts with nearly degenerate d orbitals Fe's Mössbauer splittings were mostly 1.6 to 3 times too large."}, "notes": ["The gradients are for atoms at rest. Vzz is the tensor's principal value of largest size. A coupling is the size of eQVzz/h, for the isotope's tabulated quadrupole moment Q (Stone, IAEA, INDC(NDS)-0833, 2021). A site's number counts its element's sites in the structure's order.", "Spin–orbit coupling is left out, which can move the gradients at and beside Ce. In our tests it moved some heavy elements' by next to nothing, and Bi's in Bi₂Se₃ by over half.", "The gradients are those of the magnetic state, whose order, uneven filling of the orbitals or slight distortion can give a site a gradient or an asymmetry that the structure's symmetry forbids. Where it makes a site's atoms differ, the largest is given. An NQR line leaves out the hyperfine field of that order, which would split it.", "The remaining notes are on the crystal's structure and ground state.", "r²SCAN leaves the 4f electron of trivalent Ce at the Fermi level, which can make an insulator a metal. A partly filled 4f shell has several states in r²SCAN, and a calculation can end in one that is up to 0.1 eV per atom above the lowest.", "Without a U, r²SCAN can turn an insulating sulfide or selenide with moments into a metal, as r²SCAN did GaV₄S₈ in our tests, though most such metals had no gap in HSE06 either.", "r²SCAN can give a metal moments that are too large, or that the real one lacks, and can choose the wrong order."], "caution": "Some of these results are doubtful; see the notes after them.", "structure": {"cell": {"a": 11.622, "b": 3.873, "c": 8.326, "beta": 90.63}, "sites": [["Ce", "4i", 0.231, 0, 0.3072], ["V", "2a", 0, 0, 0], ["V", "2d", 0, 0.5, 0.5], ["O", "4i", 0.329, 0, 0.5602], ["Se", "4i", 0.0484, 0, 0.6996], ["Se", "4i", 0.3581, 0, 0.9603]], "relaxed_in": "r²SCAN", "starting_structure": "a guess, made by putting other elements into another crystal's structure, and relaxing or resizing it with learned potentials"}, "values": {"sites": {"Ce": {"Vzz_1e21_V_per_m2": null}, "V1": {"Vzz_1e21_V_per_m2": 4.69, "asymmetry": 0.22, "Vzz_axis": "at 59° to its shortest bond (to Se)", "isotope": "51V", "quadrupole_coupling_size_MHz": 5.89, "highest_NQR_line_MHz": 1.26}, "V2": {"Vzz_1e21_V_per_m2": -2.92, "asymmetry": 0.96, "Vzz_axis": "towards a neighbouring O", "isotope": "51V", "quadrupole_coupling_size_MHz": 3.67, "highest_NQR_line_MHz": 0.708}, "O": {"Vzz_1e21_V_per_m2": 1.62, "asymmetry": 0.47, "isotope": "17O", "quadrupole_coupling_size_MHz": 1.0, "highest_NQR_line_MHz": 0.289}, "Se1": {"Vzz_1e21_V_per_m2": -1.32, "asymmetry": 0.87}, "Se2": {"Vzz_1e21_V_per_m2": -3.99, "asymmetry": 0.69}}}, "ground_state": {"method": "r²SCAN", "program": "dft", "energy_above_hull_meV_per_atom": 0, "magnetic_order": "ferromagnetic"}, "notes_on_the_results": {"notes": ["In 10²¹ V/m², Vzz comes out as +12.7 (asymmetry 0.08) at Ce. That isn't given as a value, since the f shell may be partly filled, and this calculation can't be relied on for which of its orbitals are filled.", "By Löwdin's projections, V1's d orbitals hold 3.68 electrons, and dxy + dx²−y² − (dxz + dyz)/2 − dz² is +0.32, with z along the axis of Vzz; V2's d orbitals hold 3.62 electrons, and dxy + dx²−y² − (dxz + dyz)/2 − dz² is +0.20, with z along the axis of Vzz. These counts move charge from anions to cations, so they compare only between sites with like neighbours, and to about 0.03 electron. A positive imbalance makes Vzz more positive, but uneven p orbitals, which aren't counted, often outweigh it.", "At O, Se1 and Se2, a coarser mesh of k-points may change the gradient by up to a quarter, or by 0.04 × 10²¹ V/m² where it is small.", "Where the asymmetry is near 1, Vzz's sign and axis say little."]}, "run_times": {"this_property": ["r²SCAN single point with electric field gradients, 2 runs (10 atoms, spin-polarised): 10 min (960 k-points) and 21 min (2,058 k-points) on 32 vCPUs (Intel Xeon).", "r²SCAN single point with electric field gradients, with its SCF unconverged (10 atoms, 960 k-points, spin-polarised): 5.4 min on 16 vCPUs (Intel Xeon).", "r²SCAN single point (10 atoms, 768 k-points, spin-polarised): 19 min on 16 vCPUs (Intel Xeon).", "Together these used 23 vCPU-hours."]}}